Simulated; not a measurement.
{"formula": "Li2CuSiO4", "space_group": "I-42m", "property": "relaxed structure and formation energy", "method": {"name": "r²SCAN", "program": "dft", "known_error": "On oxides and halides in our tests, it missed measured formation enthalpies by 0.07 eV per atom and volumes by 1% on average. Its competing phases and elements may have used any of our builds. Put on one zero, their energies agreed within 0.13 meV per atom in nine of ten, but about one magnetic run in fifty ended in another state."}, "notes": ["A learned potential took the relaxation's first steps, and DFT finished it. No distortion of lower symmetry was looked for, except any that an order of spins or orbitals brings, so the crystal may be unstable against one.", "The hull is built from a list of measured and predicted phases of these elements, in the same method. Most of those were relaxed by a learned potential and then loosely by DFT, which in a few left the potential's cell as it was.", "In our tests the cohesive energies of 22 transition metals missed by 0.4 eV per atom on average, and a compound carries its elements' errors in proportion.", "The formation energy is relative to bcc Li, fcc Cu, diamond Si and O₂ molecules.", "The relaxed crystal is itself among the listed phases, one from the Materials Project.", "Its gap is called direct or indirect in the zone of the magnetic cell, which is twice as large as the crystal's primitive cell and folds its bands.", "r²SCAN can choose the wrong magnetic order, or give one to a crystal that really has none."], "caution": "Some of these results are doubtful; see the notes after them.", "values": {"formation_energy_eV_per_atom": -2.192, "energy_above_hull_meV_per_atom": 52, "cohesive_energy_eV_per_atom": 5.08, "band_gap_eV": 1.17, "gap_is_direct": false, "least_direct_gap_eV": 1.22, "density_g_per_cm3": 3.53, "volume_Å3_per_atom": 9.96, "magnetic_order": "antiferromagnetic", "kind_of_order_is_decided_in_this_method": true, "net_moment_μB_per_formula_unit": 0.0, "dimensions_of_bonding": 3, "is_polar": false, "nearest_neighbours_Å": {"Si–O": 1.63, "Li–O": 1.94, "Cu–O": 1.97}, "neighbours": {"Li": "4 O at 1.94 Å [LiO₄ tetrahedron]", "Cu": "4 O at 1.97 Å [CuO₄ tetrahedron, angles 103 to 124°]", "Si": "4 O at 1.63 Å [SiO₄ tetrahedron]", "O": "1 Si at 1.63 Å, 2 Li at 1.94 Å and 1 Cu at 1.97 Å"}, "shortest_distances_of_other_pairs_Å": {"Li–Cu": 3.02, "Li–Si": 3.02, "Li–Li": 3.09, "Cu–Si": 3.09}, "lowest_mixture_of_other_formulas": [{"formula": "Li2SiO3", "space_group": "Cmc2_1", "share_of_atoms": 0.75, "formation_energy_eV_per_atom": -2.734, "structure_is_from": "the Materials Project"}, {"formula": "CuO", "space_group": "C2/c", "share_of_atoms": 0.25, "formation_energy_eV_per_atom": -0.771, "structure_is_from": "the Materials Project"}], "energy_above_that_mixture_meV_per_atom": 52}, "structure": {"cell": {"a": 4.367, "c": 8.359}, "sites": [["Li", "4d", 0, 0.5, 0.25], ["Cu", "2a", 0, 0, 0], ["Si", "2b", 0, 0, 0.5], ["O", "8i", 0.2183, 0.2183, 0.3894]], "relaxed_in": "r²SCAN", "before_relaxation": {"source": "a calculated one from the Materials Project", "space_group": "I-42m", "cell": {"a": 4.413, "c": 8.539}, "sites": [["Li", "4d", 0, 0.5, 0.25], ["Cu", "2a", 0, 0, 0], ["Si", "2b", 0, 0, 0.5], ["O", "8i", 0.2174, 0.2174, 0.3898]]}}, "notes_on_the_results": {"notes": ["Through its 4 O, Li shares corners with 4 Li (Li–O–Li 105°), 4 Cu and 4 Si. Through its 4 O, Cu shares corners with 8 Li and 4 Si. Through its 4 O, Si shares corners with 8 Li and 4 Cu.", "Another structure of this formula, one from the Materials Project in space group Pnma, lies 5 meV per atom below the crystal. That structure has a formation energy of −2.197 eV per atom and 10.2 Å³ per atom, and is listed with 32 atoms in its primitive cell. On its own mesh of k-points, that structure's gap is 1.0 eV in r²SCAN (a full calculation may find another magnetic order, and a gap that differs by about 1 eV).", "Without a U, the gap in r²SCAN of a compound with moments on an open d shell can be several times too narrow."]}, "run_times": {"relaxation_and_ground_state": ["The learned potential PET-MAD, first guess at the structure, which DFT may not use (8 atoms): 10 s on 4 vCPUs (AMD EPYC).", "r²SCAN single point, 8 runs: from 9 s (8 atoms, 128 k-points, spin-polarised) to 27 s (8 atoms, 600 k-points, spin-polarised) on 4 vCPUs (Intel Xeon), summing to 2.0 min.", "r²SCAN single point, 2 runs (16 atoms, spin-polarised): 15 s (128 k-points, light settings) and 19 s (300 k-points) on 16 vCPUs (Intel Xeon).", "r²SCAN relaxation (8 atoms, 245 k-points, spin-polarised, 6 steps): 16 s on 4 vCPUs (Intel Xeon).", "r²SCAN single point with band energies, 3 runs (16 atoms, 300 k-points, spin-polarised): from 16 s (bands at 17 k-points) to 37 s (bands at 141 k-points) on 16 vCPUs (Intel Xeon), summing to 77 s.", "Together these used 40 vCPU-minutes."]}}